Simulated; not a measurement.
{"formula": "CaSnP", "space_group": "P4/nmm", "property": "electric field gradients and quadrupole couplings", "method": {"name": "r²SCAN+rVV10", "program": "dft", "known_error": "In our tests on 74 crystals, 83 quadrupole couplings of various elements lay typically 10% from the measured ones, and within 25% four times in five, though small ones can be far off."}, "notes": ["The gradients are for atoms at rest. Vzz is the tensor's principal value of largest size. A coupling is the size of eQVzz/h, for the isotope's tabulated quadrupole moment Q (Stone, IAEA, INDC(NDS)-0833, 2021).", "Spin–orbit coupling is left out, which can move the gradients at and beside Sn. In our tests it moved some heavy elements' by next to nothing, and Bi's in Bi₂Se₃ by over half."], "caution": "Some of these results are doubtful; see the notes after them.", "structure": {"origin_choice": 2, "cell": {"a": 4.162, "c": 8.775}, "sites": [["Ca", "2c", 0.25, 0.25, 0.1587], ["Sn", "2c", 0.25, 0.25, 0.5504], ["P", "2c", 0.25, 0.25, 0.8306]], "relaxed_in": "r²SCAN+rVV10", "starting_structure": "a calculated one, made by putting other elements into a structure from the Materials Project or the Crystallography Open Database and relaxing it with the learned potential PET-OMat"}, "values": {"sites": {"Ca": {"Vzz_1e21_V_per_m2": 3.66, "asymmetry": 0.0, "Vzz_axis": "along c (towards a neighbouring P)", "isotope": "43Ca", "quadrupole_coupling_size_MHz": 3.62, "highest_NQR_line_MHz": 0.775}, "Sn": {"Vzz_1e21_V_per_m2": -14.5, "asymmetry": 0.0}, "P": {"Vzz_1e21_V_per_m2": 7.68, "asymmetry": 0.0}}}, "ground_state": {"method": "r²SCAN+rVV10", "program": "dft", "energy_above_hull_meV_per_atom": 0, "magnetic_order": "none"}, "notes_on_the_results": {"notes": ["At Sn and P, a coarser mesh of k-points may change the gradient by up to a quarter, or by 0.04 × 10²¹ V/m² where it is small."]}, "run_times": {"this_property": ["r²SCAN+rVV10 single point with electric field gradients (6 atoms, 2,700 k-points): 8 s on 16 vCPUs (AMD EPYC).", "r²SCAN+rVV10 single point with electric field gradients (6 atoms, 1,210 k-points): 10 s on 4 vCPUs (AMD EPYC).", "Together these used 2.8 vCPU-minutes."]}}